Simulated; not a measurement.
{"formula": "Sc4NiRu2Zn", "space_group": "R-3m", "property": "orbital make-up of the electronic states", "method": {"name": "r²SCAN, with Löwdin's projections of the states", "program": "our DFT code", "known_error": "In our tests on 61 crystals, our DFT code and VASP agreed within 0.05 eV on a centre and 1 point on a share nine times in ten, but another choice of orbitals often changes a share by 10 to 60% of itself, and typically moves a centre by 0.1 eV, or by 0.3 for an early metal's d and 0.7 for a metal's p."}, "notes": ["Our DFT code projects the states on free atoms' orbitals, made orthogonal by Löwdin's method, and our own script averages over energy, so counts and shares are approximate.", "A shell's centre is the mean energy of the middle 80% of its filled states, over all its element's atoms, and its marks are the means around their 10% and 90% points. Its count includes its share of the bonds, so a formally empty shell has one too.", "In our tests against measurement (in arXiv:1505.05245 and arXiv:2007.11150), r²SCAN put the d states of Zn and Cd 1.6 to 3.2 eV too high.", "Energies are from the Fermi level, and states are counted down to −12 eV, or −17 for Sc 3d and Zn 3d. A shell may have gaps between its marks, so its centre is a mean and needn't be a level. Weight in a distant band can pull a mark far out, and the centre too.", "Densities of states are of both spins, and are converged to about 5%, except beside narrow peaks and in dips. Those at the Fermi level are averaged over about 0.1 eV, so beside a steep edge they take in its tail.", "The rest of the states lies in shells that aren't named, such as most elements' outer s, or in no orbital, as between the atoms. Most metals' empty p shells aren't projected on, so their neighbours' counts and shares take in part of that weight.", "The d shell of Sc is wide enough to take in part of the neighbours' states, so its weight in the filled states and at the Fermi level can be too high."], "values": {"filled_shells": {"Sc 3d": {"electrons_per_atom": 1.9, "centre_eV": -2.02, "lower_mark_eV": -3.8, "upper_mark_eV": -0.4}, "Ni 3d": {"electrons_per_atom": 8.9, "centre_eV": -2.03, "lower_mark_eV": -2.9, "upper_mark_eV": -1.2}, "Ru 4d": {"electrons_per_atom": 7.6, "centre_eV": -2.09, "lower_mark_eV": -3.2, "upper_mark_eV": -1.3}, "Zn 3d": {"electrons_per_atom": 9.9, "centre_eV": -7.45, "lower_mark_eV": -7.5, "upper_mark_eV": -7.4}}, "states_at_the_fermi_level_per_eV_per_atom": 0.56, "mean_states_per_eV_per_atom_in_ranges_from_the_fermi_level": {"−1.5 to 0 eV": 0.68, "−0.3 to 0 eV": 0.54, "0 to 0.3 eV": 0.48, "0 to 1.5 eV": 0.6}, "shares_at_the_fermi_level_percent": {"Sc 3d": 45, "Ru 4d": 16, "Ni 3d": 7, "the rest": 32}, "states_at_the_fermi_level_per_eV_per_atom_of_its_element": {"Sc 3d": 0.5, "Ni 3d": 0.29, "Ru 4d": 0.35, "Zn 3d": 0.021}}, "structure": {"cell": {"a": 4.535, "c": 22.279}, "sites": [["Sc", "6c", 0, 0, 0.1219], ["Sc", "6c", 0, 0, 0.3727], ["Ni", "3a", 0, 0, 0], ["Ru", "6c", 0, 0, 0.2496], ["Zn", "3b", 0, 0, 0.5]], "relaxed_in": "r²SCAN", "starting_structure": "a calculated one from the Alexandria database"}, "ground_state": {"method": "r²SCAN", "program": "our DFT code", "energy_above_hull_meV_per_atom": 26, "magnetic_order": "none"}, "notes_on_the_results": {"notes": ["Within 1.5 eV of the Fermi level the density of states, per eV and atom and averaged over about 0.1 eV, is highest (2.24) at the lower end of that range. Within 1.5 eV of the Fermi level it is lowest (0.35) at −0.45 eV."]}, "run_times": {"this_property": ["Our DFT code, r²SCAN single point with density of states (8 atoms, 9×9×9 k-mesh, 17×17×17 k-mesh for the density of states): 25 s on 16 vCPUs (AMD EPYC)."]}}